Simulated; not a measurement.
{"formula": "YZn4", "space_group": "I4/mmm", "property": "Bader charges", "method": {"name": "r²SCAN, with Bader's analysis of the density", "program": "our DFT code", "known_error": "In our tests on over 100 crystals, our DFT code's and VASP's mean charges of an element differed by 0.01 e in the median, and by about 0.3 e at most, in perchlorates, where our DFT code's match a calculation with all the electrons."}, "notes": ["Sites are numbered by element in the order of the structure's list, and are given only where an element's atoms differ by 0.05 e or more.", "A Bader charge is not an oxidation state: in a salt it's usually smaller, and in an alloy it also counts how the atoms share the space.", "Our own script averages the atoms' charges, and gives any maximum of the density on a bond between two like atoms of a non-metal or metalloid to those atoms.", "Electrons between the atoms, as in an electride, count as an atom's unless the density has a maximum there."], "values": {"mean_charges_e": {"Y": 1.71, "Zn": -0.43}, "charges_of_unlike_sites_e": {"Zn1": -0.29, "Zn2": -0.56}, "mean_basin_volumes_Å3": {"Y": 16.7, "Zn": 17.9}}, "structure": {"cell": {"a": 4.132, "c": 10.347}, "sites": [["Y", "2a", 0, 0, 0], ["Zn", "4d", 0, 0.5, 0.25], ["Zn", "4e", 0, 0, 0.3843]], "relaxed_in": "r²SCAN", "starting_structure": "a calculated one from the Alexandria database"}, "ground_state": {"method": "r²SCAN", "program": "our DFT code", "energy_above_hull_meV_per_atom": 10, "magnetic_order": "none"}, "run_times": {"this_property": ["Our DFT code, r²SCAN single point with Bader charges (5 atoms, 972 k-points): 12 s on 4 vCPUs (AMD EPYC)."]}}